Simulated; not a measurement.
{"formula": "InGaSn3", "space_group": "P2_1/m", "property": "plasma frequency and Fermi velocity", "method": {"name": "r²SCAN", "program": "The DFT code and BoltzTraP2 26.3.1", "known_error": "In our tests on 28 metals, its plasma frequencies missed the measured ones by 13% in the median and were mostly too high, most of all in the magnets Fe and FeSn, at 1.7 and 2.6 times the measured."}, "notes": ["BoltzTraP2 interpolated the bands from 12227 irreducible k-points. The sums over the Fermi surface are at 300 K, without spin–orbit coupling. The plasma frequency is Drude's, unscreened. All electrons are taken to have one mean free path λ, which isn't calculated. Correlations that make electrons heavier are left out.", "The remaining notes are on the crystal's structure and ground state.", "r²SCAN puts grey tin, the reference for Sn, about 0.1 eV per atom too far below white tin, the metal (against the real difference in Mehl et al., arXiv:2010.07168). So a metal's formation energy can be about 0.1 eV too high for each Sn atom, as our fit to measured intermetallics also finds, with a wide scatter. That changes its energy above the hull only where elemental Sn is a competing phase."], "caution": "The crystal's structure or ground state is in some doubt; see the notes after the results.", "values": {"plasma_frequency_eV": 5.85, "rms_fermi_velocity_1e5_m_per_s": 8.93, "resistivity_times_mean_free_path_1e-16_ohm_m2": 13.6, "lowest_plasma_frequency_eV": 5.15, "highest_plasma_frequency_eV": 6.44, "resistivity_times_mean_free_path_along_best_axis_1e-16_ohm_m2": 11.5, "resistivity_times_mean_free_path_along_worst_axis_1e-16_ohm_m2": 17.2}, "structure": {"cell": {"a": 6.686, "b": 4.199, "c": 9.621, "beta": 96.64}, "sites": [["In", "2e", 0.0963, 0.25, 0.3729], ["Ga", "2e", 0.3426, 0.25, 0.0918], ["Sn", "2e", 0.3884, 0.25, 0.7983], ["Sn", "2e", 0.6427, 0.25, 0.436], ["Sn", "2e", 0.9555, 0.25, 0.8757]], "relaxed_in": "r²SCAN", "starting_structure": "a calculated one from the Alexandria database"}, "ground_state": {"method": "r²SCAN", "program": "dft", "energy_above_hull_meV_per_atom": 136, "magnetic_order": "none"}, "notes_on_the_results": {"notes": ["The plasma frequency is 6.44 eV along b, 5.89 at 25° from [101] and 5.15 at 4° from [10−1], with a root mean square of 5.85. On their own k-mesh, these sums have 0.44 states per eV and atom at the Fermi level.", "The resistivity times λ is 11.5 × 10⁻¹⁶ Ω m² along b, 13.4 at 26° from [101] and 17.2 at 5° from [10−1], with a harmonic mean of 13.6.", "The remaining notes are on the crystal's structure and ground state.", "The crystal's relaxation moved far from the starting structure."]}, "run_times": {"this_property": ["r²SCAN single point with band energies, 18 runs (10 atoms, 168 k-points): from 14 s (bands at 88 k-points) to 87 s (bands at 1,464 k-points) on 16 vCPUs (AMD EPYC), summing to 12 min.", "BoltzTraP2, band interpolation and Boltzmann transport, 4 runs (10 atoms): from 9 s (8 bands, 88 irreducible k-points) to 21 s (9 bands, 1,593 irreducible k-points) on 4 vCPUs (Intel Xeon), summing to 54 s.", "BoltzTraP2, band interpolation and Boltzmann transport, 2 runs (10 atoms, 9 bands): 51 s (4,392 irreducible k-points) and 7.8 min (12,227 irreducible k-points) on 32 vCPUs (AMD EPYC).", "Together these used 7.9 vCPU-hours."]}}